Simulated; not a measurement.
{"formula": "Y5Co5In", "space_group": "Cmcm", "property": "magnetic ground state among collinear orders", "method": {"name": "r²SCAN", "program": "dft", "known_error": "On metals of V to Ni other than oxides and halides in our tests, it told rightly whether a magnet has a net moment or is an antiferromagnet in 82 of 96, made strong magnets' net moments 14% too large on average, and gave moments to 13 of 22 that have no magnetic order. Its competing phases and elements may have used any of our builds. Put on one zero, their energies agreed within 0.13 meV per atom in nine of ten, but about one magnetic run in fifty ended in another state."}, "notes": ["The moments are spins alone, and a site's is that within a sphere whose radius is about 0.4 of its atom's shortest bond.", "A label such as Y1 counts that element's sites, in the structure's order.", "r²SCAN puts the magnetic metals Cr, Fe and Co too low in energy beside many of their compounds, so one that has been made can seem unstable, most of all where that element is among its competing phases.", "Plain r²SCAN's moments in the antiferromagnetic metals that we tested were about right where the measured ones are large, but 1 to 2 μB too high where those are about 2 μB or less. Plain r²SCAN also gives moments, small or large, to many metals that have no magnetic order."], "caution": "Some of these results are doubtful; see the notes after them.", "values": {"magnetic_order": "antiferromagnetic", "kind_of_order_is_decided_in_this_method": true, "net_moment_μB_per_formula_unit": 0.0, "site_moments_μB": {"Y1": [0.15, -0.15], "Y2": [0.14, -0.14], "Co1": [1.41, -1.41], "Co2": [1.41, -1.41], "Co3": [1.38, -1.38], "In": [0.04, -0.04]}, "list_of_orders": [{"order": "the ground state's order (spins opposed in none of the Co3–Co3 pairs at 3.44 Å, none of the Co1–Co1 pairs at 4.22 Å and all of the Co3–Co3 pairs at 4.76 Å)", "energy_meV_per_magnetic_atom": -34}, {"order": "spins opposed in all of the Co3–Co3 pairs at 3.44 Å, all of the Co1–Co1 pairs at 4.22 Å and half of the Co3–Co3 pairs at 4.76 Å", "energy_meV_per_magnetic_atom": -27}, {"order": "spins opposed in none of the Co3–Co3 pairs at 3.44 Å, all of the Co1–Co1 pairs at 4.22 Å and half of the Co3–Co3 pairs at 4.76 Å", "energy_meV_per_magnetic_atom": -23}, {"order": "parallel spins", "energy_meV_per_magnetic_atom": 0}]}, "structure": {"cell": {"a": 4.25, "b": 10.182, "c": 20.891}, "sites": [["Y", "4c", 0, 0.3048, 0.25], ["Y", "8f", 0, 0.016, 0.1576], ["Y", "8f", 0, 0.2992, 0.0661], ["Co", "4c", 0, 0.6109, 0.25], ["Co", "8f", 0, 0.2864, 0.6566], ["Co", "8f", 0, 0.4055, 0.5671], ["In", "4a", 0, 0, 0]], "relaxed_in": "r²SCAN", "starting_structure": "a guess, made by putting other elements into another crystal's structure, and relaxing or resizing it with learned potentials"}, "ground_state": {"method": "r²SCAN", "program": "dft", "energy_above_hull_meV_per_atom": 81}, "notes_on_the_results": {"notes": ["By their coarse meshes of k-points, the list's energies can be several meV off.", "Spins are parallel out to 4.25 Å, and opposed in all of the Co3–Co3 pairs at 4.73 Å and in none of the Co1–Co2 pairs at 4.79 Å. The spins form alternating (100) layers, 2.1 Å apart.", "This is the lowest state found from 76 collinear starts. The list's distances and energies, per Co, are from rougher runs with fewer k-points, on the structure relaxed from parallel spins. With the two compared states relaxed and with the full k-points, this state lies 36 meV per Co below parallel spins. The list leaves out further states, from −3.1 up."]}}